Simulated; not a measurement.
{"material": "amorphous SiO₂/largely crystalline HfO₂ with an oxide layer of 50% Lu and 50% Tl", "family": "dipole layers between amorphous silica and largely crystalline hafnia", "design": {"dopant": "Tl", "codopant": "Lu", "share": 50}, "added_cations_1e14_per_cm2": {"Lu": 3.63, "Tl": 3.63}, "method": "Learned potentials made this structure. NEP89 quenched the two films, and PET-MAD relaxed them, and then, with every mass set to 25 u, melted the middle of the stack at 5000 K, held it at 3200 K for 4.5 ps, cooled it to 1400 K in 9 ps and then to 100 K, and relaxed it. r²SCAN at 500 eV (PAW, Γ point, dipole correction) then relaxed it for up to 12 steps, towards 0.12 eV/Å. Atoms tagged 0 stayed where the potentials put them, and those tagged 2 moved as one body. The undoped stacks' and crystalline oxides' values were calculated beforehand in the DFT code, with the same PAW files. A threshold shift is the vacuum step of a blank, which is the same stack with a layer of HfO₂, less this stack's.", "check_against_measurements": "This method missed its check: for six elements, differences between mean shifts were 0.32 V off, where 0.25 was allowed and predicting no change gives 0.44. That supports a large change's direction, and not its size. The other quantities are unchecked. No measured shift was compared for Lu. No measured shift was compared for Tl.", "limits": "There is no silicon channel, gate metal or fixed charge, and the layer was put at the interface by hand. The potentials have no explicit long-range electrostatics. PET-MAD's energies favour large dipoles more than r²SCAN's do, so it probably exaggerates differences between layers. The slab's free faces can set its gap. The melt's height is fixed by an assumed volume for each oxide, which the added thickness mostly repeats.", "note": "This is one small glass. Its step scatters from glass to glass by 0.6 to 1.2 V, depending on the layer, so only the mean of many is a prediction. A state's shares are as the DFT code divides it among the atoms, and another division would give other shares.", "zero_of_the_shifts": "The blank only adds HfO₂ to HfO₂, which should shift nothing, yet its vacuum step lies 0.26 ± 0.05 V from that of the stack with no layer, for an unknown cause. So the zero of these shifts is unsure by about that much, and those from the blank were mostly more negative than the measured ones.", "threshold_shift_of_all_cells_V": {"mean": -0.734, "standard_error": 0.084, "cells": 125, "mean_from_the_stack_with_no_layer": -0.454}, "r2SCAN": {"vacuum_step_hafnia_less_silica_eV": 0.969, "slab_gap_eV": 3.768, "highest_filled_state_shares": {"Si": 0.01, "O": 0.68, "Hf": 0.03, "Tl": 0.26, "Lu": 0.02}, "lowest_empty_state_shares": {"Si": 0.02, "O": 0.36, "Hf": 0.04, "Tl": 0.55, "Lu": 0.03}, "threshold_shift_V": -1.366, "largest_force_left_eV_per_angstrom": 0.788, "dopants": {"Lu": {"effective_coordination_number": 5.19, "oxygen_bond_angstrom": 2.18, "share_of_its_oxygens_on_Si": 0.37, "share_of_its_oxygens_on_Hf": 0.63}, "Tl": {"effective_coordination_number": 4.41, "oxygen_bond_angstrom": 2.751, "share_of_its_oxygens_on_Si": 0.5, "share_of_its_oxygens_on_Hf": 0.5}}, "Si_O_Si_bridges": 44, "oxygens_on_one_Si": 8, "O_O_bonds": 0}, "structure_from_the_learned_potentials": {"cell_angstrom": [10.5, 10.5, 30.0], "elements": "Si O O Si Si Si Si O O Si Si O Si O O O O O O Si O O Si O O O O Si O Si O Si O O O O O O Si O O O Si O Si O Si Si O Si O Si Si O O Si O O O O O O O Si O Si O O O O O O O O O O Hf O O O O O O Hf Hf O Hf Hf Hf Hf O Hf O O Hf Hf Hf O O O O O O Hf Hf O O O O O O O Hf O O Hf O O O O O Hf O Hf O O O O O O O Hf O Hf O Hf Hf O O O Hf O Hf Hf O O Tl O Tl O O O Lu Lu Tl O Lu Lu Tl O", "tags": "1110011111001010100011011001101010001010101110000111001010011011011101011112112112111111121112112111212211211121221112212111221212211211211122111111111111111111", "positions_angstrom": [[9.376, 1.92, 12.607], [3.568, 4.514, 10.596], [2.604, 8.395, 11.384], [3.596, 3.694, 6.582], [5.059, 10.08, 8.402], [6.487, 2.9, 12.08], [1.098, 5.586, 13.085], [8.679, 0.64, 11.75], [0.39, 1.985, 11.812], [1.389, 8.561, 12.476], [6.963, 6.134, 8.169], [6.933, 4.547, 8.46], [9.479, 9.916, 11.003], [4.485, 0.013, 5.192], [5.256, 3.962, 12.584], [4.47, 0.942, 7.706], [0.144, 9.393, 11.905], [0.477, 1.61, 7.849], [4.698, 9.013, 7.254], [1.615, 8.083, 7.041], [0.316, 4.809, 11.839], [10.28, 5.984, 9.322], [4.222, 6.594, 6.535], [9.545, 1.632, 14.149], [8.113, 3.049, 12.476], [10.227, 4.294, 7.191], [6.672, 10.283, 8.569], [3.621, 9.657, 11.351], [2.836, 2.786, 12.538], [5.058, 1.201, 6.189], [6.005, 1.463, 12.575], [3.952, 9.093, 5.79], [10.027, 0.006, 9.65], [4.401, 7.62, 5.254], [2.312, 8.982, 5.832], [0.42, 6.954, 6.969], [0.813, 7.103, 12.686], [8.428, 6.353, 7.467], [3.007, 3.57, 9.409], [5.656, 6.439, 7.277], [1.148, 8.209, 16.242], [4.059, 3.789, 8.13], [2.005, 1.817, 11.507], [2.772, 2.091, 10.072], [7.608, 3.423, 9.384], [4.502, 2.638, 5.738], [7.608, 0.792, 7.67], [0.862, 3.185, 7.666], [8.03, 2.126, 8.541], [7.55, 7.323, 10.953], [3.332, 9.809, 15.885], [9.748, 5.228, 10.669], [9.959, 5.845, 7.708], [2.048, 3.235, 6.566], [8.274, 8.836, 10.799], [10.395, 0.1, 8.103], [6.901, 7.026, 9.504], [1.39, 3.783, 9.093], [3.802, 5.15, 5.934], [4.454, 9.824, 9.919], [2.552, 0.328, 11.74], [8.996, 0.065, 7.241], [0.555, 5.433, 14.596], [3.666, 4.161, 12.181], [0.916, 9.347, 7.842], [2.435, 8.625, 15.261], [6.472, 3.021, 10.463], [4.658, 9.515, 12.573], [6.688, 1.162, 6.354], [8.648, 6.22, 11.353], [2.917, 7.122, 7.45], [8.981, 3.915, 10.091], [1.387, 8.508, 19.758], [1.793, 3.197, 20.098], [9.556, 9.779, 19.676], [6.87, 0.232, 24.808], [6.862, 6.246, 16.578], [8.574, 5.205, 16.881], [8.8, 6.009, 23.168], [8.124, 5.726, 19.703], [3.295, 3.14, 18.028], [10.064, 3.968, 22.427], [1.775, 9.241, 13.88], [8.274, 7.977, 19.277], [10.224, 6.375, 16.294], [6.821, 8.388, 20.783], [2.827, 1.418, 19.253], [6.007, 5.736, 19.872], [0.294, 2.328, 21.359], [5.397, 5.809, 23.678], [9.337, 7.586, 21.038], [5.771, 2.266, 21.79], [7.108, 9.649, 18.513], [3.71, 9.4, 23.636], [5.753, 9.995, 20.064], [10.454, 5.891, 21.808], [7.736, 7.587, 22.462], [4.467, 8.756, 18.846], [9.807, 7.51, 18.02], [6.684, 0.437, 16.123], [6.782, 4.81, 24.652], [3.782, 5.418, 19.983], [0.502, 7.51, 22.932], [5.63, 9.851, 23.618], [3.093, 7.541, 19.538], [0.264, 5.218, 19.868], [7.544, 2.675, 22.718], [6.285, 6.104, 21.876], [7.388, 9.371, 13.803], [4.213, 2.621, 20.473], [2.122, 2.472, 22.553], [2.455, 6.429, 17.956], [2.874, 0.544, 22.38], [6.195, 7.879, 23.788], [7.622, 2.843, 17.942], [0.461, 9.32, 18.072], [9.424, 10.244, 16.946], [6.515, 0.264, 22.001], [4.756, 4.096, 22.655], [6.324, 3.843, 20.281], [3.643, 6.54, 24.18], [3.079, 4.057, 21.618], [3.743, 7.714, 21.391], [7.921, 9.45, 15.681], [8.678, 9.266, 23.079], [10.022, 0.8, 22.523], [1.607, 0.447, 17.978], [9.034, 2.396, 24.757], [5.76, 4.81, 17.819], [1.97, 5.635, 22.146], [4.59, 1.286, 23.204], [9.17, 4.323, 18.723], [6.584, 1.398, 19.916], [8.312, 0.924, 23.639], [6.603, 7.123, 18.391], [10.383, 9.342, 21.736], [8.436, 4.051, 23.853], [9.596, 2.523, 19.701], [1.428, 0.74, 20.715], [3.913, 0.107, 20.724], [2.593, 7.667, 22.936], [1.588, 9.599, 22.684], [5.597, 2.894, 18.641], [1.987, 4.628, 18.585], [8.624, 7.406, 15.647], [2.741, 5.256, 12.97], [4.325, 1.419, 14.534], [5.886, 5.842, 14.919], [7.466, 2.823, 15.365], [6.402, 7.594, 12.008], [0.361, 4.525, 17.387], [3.438, 7.433, 14.81], [6.666, 10.014, 12.053], [8.383, 0.946, 18.633], [3.617, 5.034, 15.681], [6.223, 8.26, 15.974], [5.08, 9.78, 17.048], [5.452, 7.692, 13.997], [1.005, 1.847, 15.681], [4.685, 0.97, 18.318]]}, "structure_after_r2SCAN": {"cell_angstrom": [10.5, 10.5, 30.0], "elements": "Si O O Si Si Si Si O O Si Si O Si O O O O O O Si O O Si O O O O Si O Si O Si O O O O O O Si O O O Si O Si O Si Si O Si O Si Si O O Si O O O O O O O Si O Si O O O O O O O O O O Hf O O O O O O Hf Hf O Hf Hf Hf Hf O Hf O O Hf Hf Hf O O O O O O Hf Hf O O O O O O O Hf O O Hf O O O O O Hf O Hf O O O O O O O Hf O Hf O Hf Hf O O O Hf O Hf Hf O O Tl O Tl O O O Lu Lu Tl O Lu Lu Tl O", "tags": "1110011111001010100011011001101010001010101110000111001010011011011101011112112112111111121112112111212211211121221112212111221212211211211122111111111111111111", "positions_angstrom": [[9.584, 1.898, 12.631], [3.655, 4.409, 10.595], [2.822, 8.27, 11.389], [3.596, 3.694, 6.582], [5.059, 10.08, 8.402], [6.668, 2.83, 12.136], [1.202, 5.419, 13.002], [8.891, 0.512, 11.937], [0.529, 1.91, 11.746], [1.555, 8.366, 12.41], [6.963, 6.134, 8.169], [6.933, 4.547, 8.46], [9.611, 9.843, 11.043], [4.485, 0.013, 5.192], [5.39, 3.876, 12.596], [4.47, 0.942, 7.706], [0.349, 9.252, 11.807], [0.477, 1.61, 7.849], [4.698, 9.013, 7.254], [1.615, 8.083, 7.041], [0.381, 4.655, 11.77], [10.325, 5.985, 9.309], [4.222, 6.594, 6.535], [9.854, 1.728, 14.173], [8.314, 3.003, 12.444], [10.227, 4.294, 7.191], [6.672, 10.283, 8.569], [3.771, 9.591, 11.341], [3.026, 2.624, 12.482], [5.058, 1.201, 6.189], [6.302, 1.405, 12.735], [3.952, 9.093, 5.79], [10.002, -0.016, 9.648], [4.401, 7.62, 5.254], [2.312, 8.982, 5.832], [0.42, 6.954, 6.969], [0.925, 6.916, 12.507], [8.428, 6.353, 7.467], [3.016, 3.531, 9.406], [5.656, 6.439, 7.277], [1.678, 7.762, 16.268], [4.059, 3.789, 8.13], [2.128, 1.707, 11.464], [2.802, 2.025, 9.998], [7.624, 3.422, 9.386], [4.502, 2.638, 5.738], [7.608, 0.792, 7.67], [0.862, 3.185, 7.666], [8.03, 2.126, 8.541], [7.63, 7.275, 10.992], [3.686, 9.515, 15.662], [9.818, 5.175, 10.642], [9.959, 5.845, 7.708], [2.048, 3.235, 6.566], [8.361, 8.791, 10.913], [10.395, 0.1, 8.103], [6.951, 7.004, 9.538], [1.39, 3.783, 9.093], [3.802, 5.15, 5.934], [4.413, 9.764, 9.839], [2.627, 0.209, 11.698], [8.996, 0.065, 7.241], [0.676, 5.269, 14.513], [3.802, 4.037, 12.174], [0.916, 9.347, 7.842], [2.793, 8.271, 15.145], [6.569, 2.973, 10.52], [4.866, 9.604, 12.489], [6.688, 1.162, 6.354], [8.731, 6.158, 11.352], [2.917, 7.122, 7.45], [9.026, 3.909, 10.015], [2.181, 7.922, 19.806], [2.558, 2.901, 20.293], [10.405, 9.314, 19.815], [7.67, -0.185, 24.913], [7.269, 5.869, 16.837], [9.017, 4.83, 17.027], [9.6, 5.591, 23.273], [8.833, 5.334, 19.786], [3.205, 2.635, 17.838], [10.864, 3.551, 22.532], [1.924, 8.896, 13.882], [8.97, 7.428, 19.406], [10.592, 6.01, 16.353], [7.668, 8.076, 20.917], [3.506, 1.17, 19.285], [6.68, 5.131, 20.089], [1.101, 1.922, 21.503], [6.198, 5.391, 23.782], [10.113, 7.134, 21.144], [6.55, 1.787, 21.87], [7.976, 9.096, 18.444], [4.511, 8.982, 23.741], [6.519, 9.506, 20.098], [11.244, 5.468, 21.938], [8.537, 7.169, 22.567], [5.11, 8.528, 18.888], [10.494, 7.081, 18.13], [7.024, 0.157, 16.361], [7.583, 4.392, 24.757], [4.573, 5.017, 20.137], [1.303, 7.092, 23.037], [6.43, 9.434, 23.722], [3.945, 7.098, 19.593], [0.906, 4.8, 19.977], [8.344, 2.258, 22.823], [7.091, 5.703, 21.974], [7.562, 9.017, 14.262], [5.057, 2.315, 20.43], [2.922, 2.054, 22.658], [3.354, 5.943, 18.009], [3.675, 0.126, 22.485], [6.996, 7.462, 23.893], [8.56, 2.339, 17.989], [1.227, 8.798, 18.217], [10.104, 9.898, 17.056], [7.316, -0.153, 22.106], [5.556, 3.678, 22.76], [7.339, 3.282, 20.374], [4.444, 6.122, 24.285], [3.878, 3.649, 21.72], [4.537, 7.346, 21.461], [8.232, 9.112, 16.238], [9.479, 8.848, 23.184], [10.823, 0.383, 22.628], [2.557, -0.238, 18.109], [9.835, 1.978, 24.862], [6.396, 4.216, 17.972], [2.771, 5.217, 22.25], [5.391, 0.868, 23.309], [9.821, 3.915, 18.816], [7.443, 0.81, 19.92], [9.113, 0.507, 23.743], [7.078, 6.626, 18.736], [11.158, 8.899, 21.897], [9.237, 3.634, 23.958], [10.446, 2.12, 19.799], [2.267, 0.366, 20.796], [4.846, -0.181, 20.88], [3.394, 7.25, 23.04], [2.389, 9.181, 22.789], [6.663, 2.333, 18.7], [2.502, 4.282, 18.689], [8.899, 7.089, 15.991], [2.826, 5.083, 12.94], [4.412, 1.253, 14.47], [6.354, 5.479, 15.136], [7.82, 2.533, 15.413], [6.575, 7.498, 12.152], [0.883, 4.342, 17.448], [3.832, 7.134, 14.661], [6.957, 9.851, 12.514], [9.319, 0.462, 18.844], [3.98, 4.685, 15.697], [6.45, 7.888, 16.369], [5.238, 9.605, 17.051], [5.943, 7.334, 14.284], [1.236, 1.248, 15.882], [5.318, 0.796, 18.335]]}, "run_times": ["melt and quench of 2 cells with the learned potential PET-MAD, 64 runs (160 atoms): 1,968 to 5,215 s each on 4 vCPUs (AMD EPYC, Intel Xeon).", "r²SCAN relaxation, 125 runs (160 atoms): 128 to 1,288 s each on 16 vCPUs (AMD EPYC, Intel Xeon).", "HSE06 single point, 4 runs (160 atoms): 514 to 918 s each on 16 vCPUs (AMD EPYC, Intel Xeon)."]}